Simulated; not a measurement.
{"formula": "AgScSnS4", "space_group": "Imma", "property": "elastic stiffness", "method": {"name": "r²SCAN, from the stresses under strains of about 1% with the atoms relaxed, at 0 K", "program": "dft", "known_error": "In our tests of r²SCAN on semiconductors and insulators without moments, the bulk modulus was typically 6% from the measured one (167 crystals), and the shear modulus 4%, mostly too high (57)."}, "notes": ["The constants are the independent ones, in Voigt's notation, with x along a and y in the plane of a and b.", "The first three moduli are a polycrystal's, as Hill's means of Reuss's and Voigt's bounds, and they give the sound speeds and the Debye temperature. The hydrostatic bulk modulus is a single crystal's, in the limit of zero pressure. The minimum conductivity is Cahill's estimate of what vibrations alone would carry in the same solid fully disordered, at high temperature, and isn't the crystal's.", "An elastically stable crystal can still have unstable vibrations.", "The values leave out spin–orbit coupling.", "The remaining notes are on the crystal's structure and ground state.", "r²SCAN puts Cu's and Ag's filled d levels too high, so such a compound's gap is typically 0.6 to 1.1 eV too narrow, and can close."], "values": {"bulk_modulus_GPa": 71.4, "shear_modulus_GPa": 24.4, "young_modulus_GPa": 65.7, "poisson_ratio": 0.35, "elastically_stable": true, "elastic_constants_GPa": {"C11": 105, "C12": 40.9, "C13": 59.5, "C22": 118, "C23": 63.7, "C33": 91.8, "C44": 37.1, "C55": 30.2, "C66": 14.7}, "density_g_per_cm3": 4.26, "hydrostatic_bulk_modulus_GPa": 71.3, "bulk_modulus_bounds_GPa": [71.3, 71.5], "shear_modulus_bounds_GPa": [22.4, 26.5], "universal_anisotropy_index": 0.91, "bulk_over_shear_modulus": 2.92, "young_moduli_along_x_y_z_GPa": [66.7, 73.6, 42.0], "linear_compressibilities_along_x_y_z_per_TPa": [5.3, 4.19, 4.55], "longitudinal_sound_speed_km_per_s": 4.94, "transverse_sound_speed_km_per_s": 2.39, "mean_sound_speed_km_per_s": 2.69, "debye_temperature_K": 285, "minimum_lattice_thermal_conductivity_W_per_m_K": 0.68}, "structure": {"cell": {"a": 7.577, "b": 7.634, "c": 10.777}, "sites": [["Ag", "4e", 0, 0.25, 0.6343], ["Sc", "4c", 0.25, 0.25, 0.25], ["Sn", "4a", 0, 0, 0], ["S", "8h", 0, 0.0203, 0.2373], ["S", "8i", 0.2323, 0.25, 0.0065]], "relaxed_in": "r²SCAN", "starting_structure": "a calculated one from the Alexandria database"}, "ground_state": {"method": "r²SCAN", "program": "dft", "energy_above_hull_meV_per_atom": 0, "magnetic_order": "none"}, "run_times": {"this_property": ["r²SCAN relaxation in a fixed cell for the elastic constants, 7 runs (14 atoms, 9×9×9 k-mesh): from 47 s (2 steps) to 2.5 min (5 steps) on 16 vCPUs (AMD EPYC), summing to 15 min.", "r²SCAN single point for the elastic constants (14 atoms, 9×9×9 k-mesh): 21 s on 16 vCPUs (AMD EPYC).", "Together these used 4.1 vCPU-hours."]}}